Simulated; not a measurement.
{"formula": "Sc12ZnIn3", "space_group": "P4/mmm", "property": "electric field gradients and quadrupole couplings", "method": {"name": "r²SCAN", "program": "dft", "known_error": "In our tests on 74 crystals, none a known magnet or with a U, 83 quadrupole couplings lay typically 10% from the measured ones, but small ones can be far off, and in four salts with nearly degenerate d orbitals Fe's Mössbauer splittings were mostly 1.6 to 3 times too large."}, "notes": ["The gradients are for atoms at rest. Vzz is the tensor's principal value of largest size. A coupling is the size of eQVzz/h, for the isotope's tabulated quadrupole moment Q (Stone, IAEA, INDC(NDS)-0833, 2021). A site's number counts its element's sites in the structure's order.", "Spin–orbit coupling is left out, which can move the gradients at and beside In. In our tests it moved some heavy elements' by next to nothing, and Bi's in Bi₂Se₃ by over half.", "The gradients are those of the magnetic state, whose order, uneven filling of the orbitals or slight distortion can give a site a gradient or an asymmetry that the structure's symmetry forbids. Where it makes a site's atoms differ, the largest is given. An NQR line leaves out the hyperfine field of that order, which would split it.", "The remaining notes are on the crystal's structure and ground state.", "r²SCAN can give a metal moments that are too large, or that the real one lacks, and can choose the wrong order."], "caution": "Some of these results are doubtful; see the notes after them.", "values": {"sites": {"Sc1": {"Vzz_1e21_V_per_m2": null}, "Sc2": {"Vzz_1e21_V_per_m2": -1.38, "asymmetry": 0.0, "isotope": "45Sc", "quadrupole_coupling_size_MHz": 7.32, "highest_NQR_line_MHz": 1.57}, "Sc3": {"Vzz_1e21_V_per_m2": -1.3, "asymmetry": 0.0, "isotope": "45Sc", "quadrupole_coupling_size_MHz": 6.94, "highest_NQR_line_MHz": 1.49}, "Sc4": {"Vzz_1e21_V_per_m2": -0.42, "asymmetry": 0.85, "isotope": "45Sc", "quadrupole_coupling_size_MHz": 2.22, "highest_NQR_line_MHz": 0.438}, "Sc5": {"Vzz_1e21_V_per_m2": -1.56, "asymmetry": 0.03, "isotope": "45Sc", "quadrupole_coupling_size_MHz": 8.31, "highest_NQR_line_MHz": 1.78}, "Zn": {"Vzz_1e21_V_per_m2": -0.22, "asymmetry": 0.0, "isotope": "67Zn", "quadrupole_coupling_size_MHz": 0.637, "highest_NQR_line_MHz": 0.191}, "In1": {"Vzz_1e21_V_per_m2": 0.18, "asymmetry": 0.0, "Vzz_axis": "along c", "isotope": "115In", "quadrupole_coupling_size_MHz": 3.34, "highest_NQR_line_MHz": 0.557}, "In2": {"Vzz_1e21_V_per_m2": 0.36, "asymmetry": 0.0, "Vzz_axis": "along c", "isotope": "115In", "quadrupole_coupling_size_MHz": 6.66, "highest_NQR_line_MHz": 1.11}}}, "structure": {"cell": {"a": 4.5, "c": 17.917}, "sites": [["Sc", "1a", 0, 0, 0], ["Sc", "1b", 0, 0, 0.5], ["Sc", "2g", 0, 0, 0.2463], ["Sc", "4i", 0, 0.5, 0.1192], ["Sc", "4i", 0, 0.5, 0.3732], ["Zn", "1c", 0.5, 0.5, 0], ["In", "1d", 0.5, 0.5, 0.5], ["In", "2h", 0.5, 0.5, 0.2461]], "relaxed_in": "r²SCAN", "starting_structure": "a calculated one from the Alexandria database"}, "ground_state": {"method": "r²SCAN", "program": "dft", "energy_above_hull_meV_per_atom": 44, "magnetic_order": "ferromagnetic"}, "notes_on_the_results": {"notes": ["In 10²¹ V/m², Vzz comes out as +0.05 (asymmetry 0.00) at Sc1. That isn't given as a value, since it changes much with the k-points.", "At In1, a coarser mesh of k-points changes the gradient by 5%.", "By Löwdin's projections, In1's p orbital along the axis of Vzz holds 1.02 electrons, and the two across it 1.01 each on average; In2's p orbital along the axis of Vzz holds 1.04 electrons, and the two across it 1.02 each on average. These counts move charge from anions to cations, so they compare only between sites with like neighbours, and to about 0.03 electron. In our tests an imbalance of under 0.2 electron followed the gradient poorly.", "At Sc2, Sc3, Sc4, Sc5 and Zn, a coarser mesh of k-points may change the gradient by up to a quarter, or by 0.04 × 10²¹ V/m² where it is small.", "Where the asymmetry is near 1, Vzz's sign and axis say little."]}, "run_times": {"this_property": ["r²SCAN single point with electric field gradients, 2 runs (16 atoms, spin-polarised): 47 s (256 k-points) and 66 s (512 k-points) on 16 vCPUs (AMD EPYC).", "r²SCAN single point (16 atoms, 576 k-points, spin-polarised): 89 s on 16 vCPUs (AMD EPYC).", "Together these used 54 vCPU-minutes."]}}